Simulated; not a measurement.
{"formula": "Ba2Au3Ga4Bi", "space_group": "P-4m2", "property": "electric field gradients and quadrupole couplings", "method": {"name": "r²SCAN", "program": "dft", "known_error": "These runs use's own PAW data, which differ from the ground state's."}, "notes": ["Spin–orbit coupling is left out, which can move the gradients at and beside Au and Bi. In our tests it moved some heavy elements' by next to nothing, and Bi's in Bi₂Se₃ by over half."], "values": {"sites": {"Ba": {"Vzz_1e21_V_per_m2": -4.13, "asymmetry": 0.53, "isotope": "137Ba", "quadrupole_coupling_size_MHz": 23.6, "highest_NQR_line_MHz": 12.3}, "Au1": {"Vzz_1e21_V_per_m2": -9.87, "asymmetry": 0.0, "isotope": "197Au", "quadrupole_coupling_size_MHz": 130, "highest_NQR_line_MHz": 65.2}, "Au2": {"Vzz_1e21_V_per_m2": 1.22, "asymmetry": 0.41, "isotope": "197Au", "quadrupole_coupling_size_MHz": 16.2, "highest_NQR_line_MHz": 8.32}, "Ga1": {"Vzz_1e21_V_per_m2": -3.7, "asymmetry": 0.0, "isotope": "69Ga", "quadrupole_coupling_size_MHz": 15.3, "highest_NQR_line_MHz": 7.66}, "Ga2": {"Vzz_1e21_V_per_m2": -1.94, "asymmetry": 0.0, "isotope": "69Ga", "quadrupole_coupling_size_MHz": 8.01, "highest_NQR_line_MHz": 4.01}, "Ga3": {"Vzz_1e21_V_per_m2": 3.49, "asymmetry": 0.35, "isotope": "69Ga", "quadrupole_coupling_size_MHz": 14.4, "highest_NQR_line_MHz": 7.36}, "Bi": {"Vzz_1e21_V_per_m2": -54.2, "asymmetry": 0.0, "Vzz_axis": "along c", "isotope": "209Bi", "quadrupole_coupling_size_MHz": 553, "highest_NQR_line_MHz": 92.1}}}, "structure": {"cell": {"a": 4.689, "c": 10.988}, "sites": [["Ba", "2g", 0, 0.5, 0.2597], ["Au", "1a", 0, 0, 0], ["Au", "2g", 0, 0.5, 0.6147], ["Ga", "1c", 0.5, 0.5, 0.5], ["Ga", "1d", 0, 0, 0.5], ["Ga", "2g", 0, 0.5, 0.8508], ["Bi", "1b", 0.5, 0.5, 0]], "relaxed_in": "r²SCAN", "starting_structure": "a calculated one from the Alexandria database"}, "ground_state": {"method": "r²SCAN", "program": "dft", "energy_above_hull_meV_per_atom": 51, "magnetic_order": "none"}, "notes_on_the_results": {"notes": ["The gradients are for atoms at rest. Vzz is the tensor's principal value of largest size. A coupling is the size of eQVzz/h, for the isotope's tabulated quadrupole moment Q (Stone, IAEA, INDC(NDS)-0833, 2021, and for Bi arXiv:2503.19488). A site's number counts its element's sites in the structure's order.", "By Löwdin's projections in the DFT code, Bi's p orbital along the axis of Vzz holds 1.13 electrons, and the two across it 1.00 each on average. These counts move charge from anions to cations, so they compare only between sites with like neighbours, and to about 0.03 electron. In our tests an imbalance of under 0.2 electron followed the gradient poorly.", "The gradient at Au1 and Au2 is less sure than the known error says. Those of linear gold(I) were 11 to 38% too small, and those of square-planar gold(III) up to 1.9 mm/s off, most of all where the measured one is near zero.", "At Ba, Au1, Au2, Ga1, Ga2 and Ga3, a coarser mesh of k-points may change the gradient by up to a quarter, or by 0.04 × 10²¹ V/m² where it is small."]}, "run_times": {"this_property": ["r²SCAN single point with electric field gradients (10 atoms, 1,620 k-points): 91 s on 4 vCPUs (Intel Xeon).", "r²SCAN single point with electric field gradients on a coarser k-mesh as a check (10 atoms, 768 k-points): 1.7 min on 4 vCPUs (Intel Xeon).", "r²SCAN single point (10 atoms, 384 k-points): 59 s on 4 vCPUs (AMD EPYC).", "Together these used 17 vCPU-minutes."]}}